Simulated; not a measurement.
{"formula": "Mg6AuZn", "space_group": "I4/mmm", "property": "electric field gradients and quadrupole couplings", "method": {"name": "r²SCAN", "program": "dft", "known_error": "These runs use's own PAW data, which differ from the ground state's."}, "notes": ["The gradients are for atoms at rest. Vzz is the tensor's principal value of largest size. A coupling is the size of eQVzz/h, for the isotope's tabulated quadrupole moment Q (Stone, IAEA, INDC(NDS)-0833, 2021). A site's number counts its element's sites in the structure's order.", "Spin–orbit coupling is left out, which can move the gradients at and beside Au. In our tests it moved some heavy elements' by next to nothing, and Bi's in Bi₂Se₃ by over half."], "caution": "Some of these results are doubtful; see the notes after them.", "structure": {"cell": {"a": 4.676, "c": 14.548}, "sites": [["Mg", "4e", 0, 0, 0.2501], ["Mg", "8g", 0, 0.5, 0.1074], ["Au", "2a", 0, 0, 0], ["Zn", "2b", 0, 0, 0.5]], "relaxed_in": "r²SCAN", "starting_structure": "a calculated one from the Alexandria database"}, "values": {"sites": {"Mg1": {"Vzz_1e21_V_per_m2": 0.28, "asymmetry": 0.0, "isotope": "25Mg", "quadrupole_coupling_size_MHz": 1.35, "highest_NQR_line_MHz": 0.406}, "Mg2": {"Vzz_1e21_V_per_m2": -0.48, "asymmetry": 0.25, "isotope": "25Mg", "quadrupole_coupling_size_MHz": 2.31, "highest_NQR_line_MHz": 0.686}, "Au": {"Vzz_1e21_V_per_m2": 2.31, "asymmetry": 0.0, "Vzz_axis": "along c", "isotope": "197Au", "quadrupole_coupling_size_MHz": 30.6, "highest_NQR_line_MHz": 15.3}, "Zn": {"Vzz_1e21_V_per_m2": -0.61, "asymmetry": 0.0, "isotope": "67Zn", "quadrupole_coupling_size_MHz": 1.79, "highest_NQR_line_MHz": 0.538}}}, "ground_state": {"method": "r²SCAN", "program": "dft", "energy_above_hull_meV_per_atom": 72, "magnetic_order": "none"}, "notes_on_the_results": {"notes": ["At Au, a coarser mesh of k-points changes the gradient by 14%.", "By Löwdin's projections in the DFT code, Au's d orbitals hold 9.83 electrons, and dxy + dx²−y² − (dxz + dyz)/2 − dz² is 0.00, with z along the axis of Vzz. These counts move charge from anions to cations, so they compare only between sites with like neighbours, and to about 0.03 electron. A positive imbalance makes Vzz more positive, but uneven p orbitals, which aren't counted, often outweigh it.", "The gradient at Au is less sure than the known error says. Those of linear gold(I) were 11 to 38% too small, and those of square-planar gold(III) up to 1.9 mm/s off, most of all where the measured one is near zero.", "At Mg1, Mg2 and Zn, a coarser mesh of k-points may change the gradient by up to a quarter, or by 0.04 × 10²¹ V/m² where it is small."]}, "run_times": {"this_property": ["r²SCAN single point with electric field gradients (8 atoms, 2,700 k-points): 63 s on 4 vCPUs (Intel Xeon).", "r²SCAN single point with electric field gradients on a coarser k-mesh as a check (8 atoms, 1,200 k-points): 25 s on 4 vCPUs (Intel Xeon).", "r²SCAN single point (8 atoms, 576 k-points): 8 s on 4 vCPUs (AMD EPYC).", "Together these used 6.4 vCPU-minutes."]}}